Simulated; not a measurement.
{"series": "Wet etching by H₃PO₄, with 3 further water molecules: Si(CH₃)₂ in a ring of O and SiH₂", "what_changes": "the ring's size", "about": "These values are gathered from the members' own records, and the series may have further members that aren't given here. A pair of members is compared in the methods that have both. The methods disagree on it if two put it in opposite orders, each by more than any stated margin, and it's otherwise too close to tell if one is within that margin. Signs are counted likewise. A percentage is null where the mean size is within the margin. Agreement between methods doesn't show that they're right.", "quantities": [{"quantity": "the free-energy barrier at 25 °C, in kJ/mol, as the largest rise from the separate reactants, their complex or an intermediate", "methods_and_checks": ["Each cluster is a free molecule, whose name gives the bond that breaks after a dash, or as atoms 1 and 2 of its SMILES, and one step's rate isn't a film's etch rate. The functionals' values are def2-TZVPD single points by PySCF 2.15.1, in SMD water unless another continuum is named, on B3LYP-D4's structures, which a learned potential proposed, and with B3LYP-D4's vibrations. Any CCSD(T) is Psi4 1.11's DLPNO, with MP2's correction to the basis limit and ωB97M-V's solvation. The separate reactants are the cluster alone, and the etchant with its waters, each at 1 mol/L but for water, which is pure. Every method's barrier is along the path whose top is the lowest found by ωB97M-V, though it may start from a minimum beside that path, and every method's highest free energy is on that same path, which needn't be the lowest by the other methods. These calculations missed their check against measurements. ωB97M-V's barriers are 13 kJ/mol (17%) off on average for molecules in water, and order 49 of 53 clearly different pairs rightly, but its differences are about as far off as the measured ones are large. Against films' etch rates it's 27 kJ/mol (30%) off for Si, Ge and their compounds, and 44 (54%) too low for metals' oxides. It orders only 24 of 35 clear pairs of films rightly, and wrongly makes nitride faster than silica in dilute HF, and Ge slower than Si in H₂O₂."], "members": [{"member": "Si(CH₃)₂–O in the ring Si(CH₃)₂O(SiH₂O)", "note": "Associative.", "ωB97M-V": 53.3, "PBE0-D3(BJ)": 51.5, "r²SCAN-D4": 49.5, "LC-ωPBE-D3(BJ)": 51.8, "ωB97M-V in C-PCM": 56.2}, {"member": "Si(CH₃)₂–O in the ring Si(CH₃)₂O(SiH₂O)₂", "note": "Direct.", "ωB97M-V": 98.5, "PBE0-D3(BJ)": 98.2, "r²SCAN-D4": 93.2, "LC-ωPBE-D3(BJ)": 94.2, "ωB97M-V in C-PCM": 110.2}], "agreement": {"margin": 4.0, "all methods": {"on_each_member's_sign": {"agree": 2, "disagree": 0}, "on_each_pair's_order": {"agree": 1, "disagree": 0}}, "PBE0-D3(BJ) against ωB97M-V": {"on_each_member's_sign": {"agree": 2, "disagree": 0}, "on_each_pair's_order": {"agree": 1, "disagree": 0}, "mean_difference": -1.05, "mean_absolute_difference_as_percent_of_the_mean_size": 1.4, "mean_absolute_difference_in_changes_between_members_as_percent_of_their_mean_size": 3.3}, "r²SCAN-D4 against ωB97M-V": {"on_each_member's_sign": {"agree": 2, "disagree": 0}, "on_each_pair's_order": {"agree": 1, "disagree": 0}, "mean_difference": -4.55, "mean_absolute_difference_as_percent_of_the_mean_size": 6.0, "mean_absolute_difference_in_changes_between_members_as_percent_of_their_mean_size": 3.3}, "LC-ωPBE-D3(BJ) against ωB97M-V": {"on_each_member's_sign": {"agree": 2, "disagree": 0}, "on_each_pair's_order": {"agree": 1, "disagree": 0}, "mean_difference": -2.9, "mean_absolute_difference_as_percent_of_the_mean_size": 3.8, "mean_absolute_difference_in_changes_between_members_as_percent_of_their_mean_size": 6.2}, "ωB97M-V in C-PCM against ωB97M-V": {"on_each_member's_sign": {"agree": 2, "disagree": 0}, "on_each_pair's_order": {"agree": 1, "disagree": 0}, "mean_difference": 7.3, "mean_absolute_difference_as_percent_of_the_mean_size": 9.6, "mean_absolute_difference_in_changes_between_members_as_percent_of_their_mean_size": 19.5}}}, {"quantity": "the path's highest free energy above the separate reactants at 25 °C, in kJ/mol", "methods_and_checks": ["Each cluster is a free molecule, whose name gives the bond that breaks after a dash, or as atoms 1 and 2 of its SMILES, and one step's rate isn't a film's etch rate. The functionals' values are def2-TZVPD single points by PySCF 2.15.1, in SMD water unless another continuum is named, on B3LYP-D4's structures, which a learned potential proposed, and with B3LYP-D4's vibrations. Any CCSD(T) is Psi4 1.11's DLPNO, with MP2's correction to the basis limit and ωB97M-V's solvation. The separate reactants are the cluster alone, and the etchant with its waters, each at 1 mol/L but for water, which is pure. Every method's barrier is along the path whose top is the lowest found by ωB97M-V, though it may start from a minimum beside that path, and every method's highest free energy is on that same path, which needn't be the lowest by the other methods. These calculations missed their check against measurements. ωB97M-V's barriers are 13 kJ/mol (17%) off on average for molecules in water, and order 49 of 53 clearly different pairs rightly, but its differences are about as far off as the measured ones are large. Against films' etch rates it's 27 kJ/mol (30%) off for Si, Ge and their compounds, and 44 (54%) too low for metals' oxides. It orders only 24 of 35 clear pairs of films rightly, and wrongly makes nitride faster than silica in dilute HF, and Ge slower than Si in H₂O₂."], "members": [{"member": "Si(CH₃)₂–O in the ring Si(CH₃)₂O(SiH₂O)", "ωB97M-V": 53.3, "PBE0-D3(BJ)": 51.5, "r²SCAN-D4": 49.5, "LC-ωPBE-D3(BJ)": 51.8, "ωB97M-V in C-PCM": 56.2}, {"member": "Si(CH₃)₂–O in the ring Si(CH₃)₂O(SiH₂O)₂", "ωB97M-V": 98.5, "PBE0-D3(BJ)": 98.2, "r²SCAN-D4": 93.2, "LC-ωPBE-D3(BJ)": 94.2, "ωB97M-V in C-PCM": 110.2}], "agreement": {"margin": 4.0, "all methods": {"on_each_member's_sign": {"agree": 2, "disagree": 0}, "on_each_pair's_order": {"agree": 1, "disagree": 0}}, "PBE0-D3(BJ) against ωB97M-V": {"on_each_member's_sign": {"agree": 2, "disagree": 0}, "on_each_pair's_order": {"agree": 1, "disagree": 0}, "mean_difference": -1.05, "mean_absolute_difference_as_percent_of_the_mean_size": 1.4, "mean_absolute_difference_in_changes_between_members_as_percent_of_their_mean_size": 3.3}, "r²SCAN-D4 against ωB97M-V": {"on_each_member's_sign": {"agree": 2, "disagree": 0}, "on_each_pair's_order": {"agree": 1, "disagree": 0}, "mean_difference": -4.55, "mean_absolute_difference_as_percent_of_the_mean_size": 6.0, "mean_absolute_difference_in_changes_between_members_as_percent_of_their_mean_size": 3.3}, "LC-ωPBE-D3(BJ) against ωB97M-V": {"on_each_member's_sign": {"agree": 2, "disagree": 0}, "on_each_pair's_order": {"agree": 1, "disagree": 0}, "mean_difference": -2.9, "mean_absolute_difference_as_percent_of_the_mean_size": 3.8, "mean_absolute_difference_in_changes_between_members_as_percent_of_their_mean_size": 6.2}, "ωB97M-V in C-PCM against ωB97M-V": {"on_each_member's_sign": {"agree": 2, "disagree": 0}, "on_each_pair's_order": {"agree": 1, "disagree": 0}, "mean_difference": 7.3, "mean_absolute_difference_as_percent_of_the_mean_size": 9.6, "mean_absolute_difference_in_changes_between_members_as_percent_of_their_mean_size": 19.5}}}, {"quantity": "the free energy of the whole reaction with the neutral reagent, between separate molecules with no explicit water at 25 °C, in kJ/mol", "methods_and_checks": ["Each cluster is a free molecule, whose name gives the bond that breaks after a dash, or as atoms 1 and 2 of its SMILES, and one step's rate isn't a film's etch rate. The functionals' values are def2-TZVPD single points by PySCF 2.15.1, in SMD water unless another continuum is named, on B3LYP-D4's structures, which a learned potential proposed, and with B3LYP-D4's vibrations. Any CCSD(T) is Psi4 1.11's DLPNO, with MP2's correction to the basis limit and ωB97M-V's solvation. The separate reactants are the cluster alone, and the etchant with its waters, each at 1 mol/L but for water, which is pure.", "Against eight measured equilibria, ωB97M-V's net reactions are 28 kJ/mol (109%) too favourable for the four in which HF replaces a borate's OH, and 6 (47%) off on average for the rest."], "members": [{"member": "Si(CH₃)₂–O in the ring Si(CH₃)₂O(SiH₂O)", "ωB97M-V": -86.4, "PBE0-D3(BJ)": -88.7, "r²SCAN-D4": -90.2, "LC-ωPBE-D3(BJ)": -89.0, "CCSD(T)": -88.6, "ωB97M-V in C-PCM": -90.7}, {"member": "Si(CH₃)₂–O in the ring Si(CH₃)₂O(SiH₂O)₂", "ωB97M-V": 3.0, "PBE0-D3(BJ)": -1.9, "r²SCAN-D4": 0.4, "LC-ωPBE-D3(BJ)": -1.1, "CCSD(T)": 5.4, "ωB97M-V in C-PCM": 4.9}], "agreement": {"margin": 4.0, "all methods": {"on_each_member's_sign": {"agree": 1, "disagree": 0, "too_close_to_tell": 1}, "on_each_pair's_order": {"agree": 1, "disagree": 0}}, "PBE0-D3(BJ) against ωB97M-V": {"on_each_member's_sign": {"agree": 1, "disagree": 0, "too_close_to_tell": 1}, "on_each_pair's_order": {"agree": 1, "disagree": 0}, "mean_difference": -3.6, "mean_absolute_difference_as_percent_of_the_mean_size": 8.1, "mean_absolute_difference_in_changes_between_members_as_percent_of_their_mean_size": 2.9}, "r²SCAN-D4 against ωB97M-V": {"on_each_member's_sign": {"agree": 1, "disagree": 0, "too_close_to_tell": 1}, "on_each_pair's_order": {"agree": 1, "disagree": 0}, "mean_difference": -3.2, "mean_absolute_difference_as_percent_of_the_mean_size": 7.2, "mean_absolute_difference_in_changes_between_members_as_percent_of_their_mean_size": 1.3}, "LC-ωPBE-D3(BJ) against ωB97M-V": {"on_each_member's_sign": {"agree": 1, "disagree": 0, "too_close_to_tell": 1}, "on_each_pair's_order": {"agree": 1, "disagree": 0}, "mean_difference": -3.35, "mean_absolute_difference_as_percent_of_the_mean_size": 7.5, "mean_absolute_difference_in_changes_between_members_as_percent_of_their_mean_size": 1.7}, "CCSD(T) against ωB97M-V": {"on_each_member's_sign": {"agree": 1, "disagree": 0, "too_close_to_tell": 1}, "on_each_pair's_order": {"agree": 1, "disagree": 0}, "mean_difference": 0.1, "mean_absolute_difference_as_percent_of_the_mean_size": 5.1, "mean_absolute_difference_in_changes_between_members_as_percent_of_their_mean_size": 5.1}, "ωB97M-V in C-PCM against ωB97M-V": {"on_each_member's_sign": {"agree": 1, "disagree": 0, "too_close_to_tell": 1}, "on_each_pair's_order": {"agree": 1, "disagree": 0}, "mean_difference": -1.2, "mean_absolute_difference_as_percent_of_the_mean_size": 6.9, "mean_absolute_difference_in_changes_between_members_as_percent_of_their_mean_size": 6.9}}}]}